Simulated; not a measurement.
{"formula": "Na2ZnB6O11", "space_group": "C2/c", "property": "relaxed structure and formation energy", "method": {"name": "r²SCAN", "program": "dft", "known_error": "On oxides and halides in our tests, it missed measured formation enthalpies by 0.07 eV per atom and volumes by 1% on average. Its competing phases and elements may have used any of our builds. Put on one zero, their energies agreed within 0.13 meV per atom in nine of ten, but about one magnetic run in fifty ended in another state."}, "notes": ["The hull is built from a list of measured and predicted phases of these elements, in the same method. Most of those were relaxed by a learned potential and then loosely by DFT, which in a few left the potential's cell as it was.", "A label such as B1 counts that element's sites, in the structure's order.", "The formation energy is relative to bcc Na, hcp Zn, α-rhombohedral B and O₂ molecules.", "The relaxed crystal is itself among the listed phases, one from the Materials Project.", "The gap in r²SCAN is typically 20 to 30% too narrow, by our tests."], "values": {"formation_energy_eV_per_atom": -2.468, "energy_above_hull_meV_per_atom": 8, "cohesive_energy_eV_per_atom": 6.07, "band_gap_eV": 5.41, "gap_is_direct": false, "least_direct_gap_eV": 5.46, "density_g_per_cm3": 2.79, "volume_Å3_per_atom": 10.48, "magnetic_order": "none", "dimensions_of_bonding": 3, "is_polar": false, "nearest_neighbours_Å": {"B–O": 1.34, "Zn–O": 1.87, "Na–O": 2.39}, "neighbours": {"Na": "8 O (7 at 2.39 to 2.56 and 1 at 2.89 Å) [1 more O at 3.45 Å]", "Zn": "5 O (2 at 1.87, 1 at 1.93 and 2 at 2.61 Å) [ZnO₃ trigonal plane; 2 more O at 3.13 Å]", "B1 and B3": "3 O at 1.34 to 1.40 Å", "B2": "4 O (3 at 1.46 and 1 at 1.50 Å)", "O1": "2 B at 1.46 Å (133° apart) and 1 Zn at 1.93 Å", "O2": "1 B at 1.34 Å, 1 Zn at 1.87 Å (B–O–Zn 123°) and 2 Na at 2.45 and 2.89 Å", "O3 and O5": "2 B at 1.36 to 1.46 Å (122 to 130° apart) and 2 Na at 2.50 to 2.56 Å", "O4": "2 B at 1.39 and 1.40 Å (120° apart) and 1 Na at 2.52 Å", "O6": "2 B at 1.36 and 1.50 Å (123° apart), 1 Na at 2.39 Å and 1 Zn at 2.61 Å"}, "shortest_distances_of_other_pairs_Å": {"Zn–B": 2.83, "Na–B": 2.85, "Na–Na": 3.15, "Na–Zn": 3.94}, "lowest_mixture_of_other_formulas": [{"formula": "Na3B7O12", "space_group": "P-1", "share_of_atoms": 0.55, "formation_energy_eV_per_atom": -2.548, "structure_is_from": "the Materials Project"}, {"formula": "Zn4B6O13", "space_group": "I-43m", "share_of_atoms": 0.287, "formation_energy_eV_per_atom": -2.308, "structure_is_from": "the Materials Project"}, {"formula": "Na2B4O7", "space_group": "P-1", "share_of_atoms": 0.163, "formation_energy_eV_per_atom": -2.533, "structure_is_from": "the Materials Project"}], "energy_above_that_mixture_meV_per_atom": 8}, "structure": {"cell": {"a": 10.679, "b": 7.397, "c": 11.443, "beta": 111.96}, "sites": [["Na", "8f", 0.1441, 0.0874, 0.0352], ["Zn", "4e", 0, 0.3663, 0.25], ["B", "8f", 0.0931, 0.2981, 0.5118], ["B", "8f", 0.1188, 0.2937, 0.7361], ["B", "8f", 0.2356, 0.476, 0.1517], ["O", "4e", 0, 0.6274, 0.25], ["O", "8f", 0.022, 0.2351, 0.3962], ["O", "8f", 0.084, 0.2078, 0.6131], ["O", "8f", 0.1772, 0.4493, 0.5315], ["O", "8f", 0.1863, 0.1711, 0.8413], ["O", "8f", 0.2095, 0.453, 0.7496]], "relaxed_in": "r²SCAN", "before_relaxation": {"source": "a calculated one from the Materials Project", "space_group": "Cc", "cell": {"a": 10.868, "b": 7.474, "c": 11.603, "beta": 112.13}, "sites": [["Na", "4a", 0, 0.0863, 0], ["Na", "4a", 0.2127, 0.408, 0.9326], ["Zn", "4a", 0.3583, 0.1314, 0.7142], ["B", "4a", 0.0924, 0.4779, 0.1184], ["B", "4a", 0.1225, 0.0257, 0.8103], ["B", "4a", 0.2398, 0.2053, 0.2275], ["B", "4a", 0.2683, 0.1943, 0.4509], ["B", "4a", 0.4551, 0.2037, 0.9758], ["B", "4a", 0.4754, 0.2088, 0.1977], ["O", "4a", 0.0385, 0.447, 0.4988], ["O", "4a", 0.0408, 0.1679, 0.8021], ["O", "4a", 0.0664, 0.4498, 0.7149], ["O", "4a", 0.1527, 0.0424, 0.2142], ["O", "4a", 0.1682, 0.3291, 0.1256], ["O", "4a", 0.1815, 0.0475, 0.4295], ["O", "4a", 0.2786, 0.2863, 0.3512], ["O", "4a", 0.3412, 0.2535, 0.5659], ["O", "4a", 0.3548, 0.1314, 0.2062], ["O", "4a", 0.3859, 0.2663, 0.8604], ["O", "4a", 0.4435, 0.2938, 0.0754]]}}, "notes_on_the_results": {"notes": ["DFT reaches this structure both by itself and after a learned potential has taken the relaxation's first steps. No distortion of lower symmetry was looked for, except any that an order of spins or orbitals brings, so the crystal may be unstable against one.", "The crystal's relaxation began in space group Cc with 40 atoms in the primitive cell, and ended within 0.03 Å of the higher symmetry of space group C2/c.", "Through its 8 O, Na shares a face with 1 Na, edges with 1 Na and 4 B, and corners with 3 Zn and 6 B. Through its 5 O, Zn shares edges with 2 B, and corners with 6 Na and 4 B. Through its 3 O, B1 shares edges with 2 Na, and corners with 1 Na, 1 Zn and 2 B (B–O–B 120 to 122°). Through its 4 O, B2 shares edges with 1 Na and 1 Zn, and corners with 3 Na and 4 B (B–O–B 122 to 133°). Through its 3 O, B3 shares an edge with 1 Na, and corners with 2 Na, 1 Zn and 3 B (B–O–B 120 to 130°).", "No other structure of this formula was found to lie lower.", "No moments survive from a start with parallel spins.", "The band gap is indirect, from the zone-boundary point k = (0.5, 0.5, −0.5) to Γ. The least direct gap lies at Γ. Here k is in the reciprocal axes of the conventional cell."]}, "run_times": {"relaxation_and_ground_state": ["The learned potential PET-MAD, first guess at the structure, which DFT may not use (40 atoms): 26 s on 4 vCPUs (AMD EPYC).", "r²SCAN single point, 2 runs (40 atoms, 30 k-points, spin-polarised): 18 to 24 s each on 16 vCPUs (AMD EPYC).", "r²SCAN relaxation, 3 runs (40 atoms): from 18 s (18 k-points, 7 steps) to 29 s (96 k-points, 2 steps) on 16 vCPUs (AMD EPYC), summing to 75 s.", "r²SCAN single point with band energies, 2 runs (40 atoms, 30 k-points): 29 s (bands at 78 k-points) and 40 s (bands at 42 k-points) on 16 vCPUs.", "Together these used 51 vCPU-minutes."]}}